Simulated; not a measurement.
{"formula": "ZnTiF6", "space_group": "R-3", "property": "point defect", "of": {"defect": "F vacancy"}, "method": {"name": "r²SCAN supercell at one k-point, searched from several starting structures in PBEsol, corrected for its size, and set against HSE06's band edges", "program": "VASP 6.6.1, with our DFT code for the band edges and the permittivity, and pydefect 0.10.1 for the correction", "known_error": "Seven anion vacancies' levels were 0.6 eV from measured ones on average; formation energies were 0.5 eV off for Schottky and Frenkel pairs, nearly all in halides, and a like calculation of neutral oxygen vacancies was 0.8 eV off."}, "notes": ["Charges from +1 to −1 were calculated, in a supercell of 64 atoms whose images lie 10.3 Å apart. There, at one mean-value k-point, away from Γ, VASP relaxed eight defect structures with PBEsol, and then, with r²SCAN, the best at each charge that the defect held. A relaxation stops, often at its first step in the second functional, once it is predicted to gain under 4 meV more in the first or 8 meV in the second, and that gain is counted. One that runs out of steps may have up to 50 meV left. The size correction (after Kumagai and Oba) uses a static permittivity of 8.3 to 9.2 by axis.", "The remaining notes are on the crystal's structure and ground state.", "The gap of a halide in r²SCAN is typically 25 to 35% too narrow, by our tests."], "caution": "Some of these results are doubtful; see the notes after them.", "values": {"host_band_gap_eV": 6.54, "stable_charges": [1, 0, -1], "transition_levels": [{"charges": "+1/0", "above_valence_band_eV": 5.48, "below_conduction_band_eV": 1.06}, {"charges": "0/-1", "above_valence_band_eV": 6.33, "below_conduction_band_eV": 0.22}], "formation_energy_with_fermi_level_at_valence_band_top_eV": {"+1": -4.09, "0": 1.39, "-1": 7.71}, "formation_energy_with_fermi_level_in_mid_gap_eV": -0.82, "growth_for_these_energies": {"favours_the_defect": "most", "chemical_potentials_from_elements_at_0_K_eV": {"F": -3.89}, "in_equilibrium_with": ["elemental Zn", "solid TiF₃ from the Materials Project"]}, "opposite_growth": {"chemical_potentials_from_elements_at_0_K_eV": {"F": -1.09}, "in_equilibrium_with": ["F₂ gas at 1000 K and 1 bar"], "adds_to_formation_energy_eV": 2.8}, "unpaired_electrons": {"+1": 0, "0": 1, "-1": 0}, "capture_of_a_carrier": {"charge_before": 0, "captures": "hole", "zero_phonon_line_eV": 5.48, "relaxation_energy_eV": 0.66, "mean_phonon_energy_meV": 70, "huang_rhys_factor": 9.5, "classical_barrier_to_nonradiative_capture_eV": 8.77, "emission_peak_if_radiative_eV": 4.82, "emission_width_at_300_K_eV": 0.54}}, "structure": {"cell": {"a": 5.147, "c": 13.513}, "sites": [["Zn", "3a", 0, 0, 0], ["Ti", "3b", 0, 0, 0.5], ["F", "18f", 0.0135, 0.4004, 0.2468]], "relaxed_in": "r²SCAN", "starting_structure": "a calculated one from the Materials Project"}, "ground_state": {"method": "r²SCAN", "program": "our DFT code", "energy_above_hull_meV_per_atom": 0, "magnetic_order": "none"}, "notes_on_the_results": {"notes": ["Aligned by the mean electrostatic potential, HSE06's valence-band top lies 1.31 eV below r²SCAN's, and its conduction-band bottom 0.67 eV above r²SCAN's, whose gap is 4.56 eV with the supercell's settings. Unless it is said below, a deep level stays put while those edges move, so its depth changes by that edge's shift.", "At a charge of +1, its nearest Ti (at first 1.87 Å away) moves about 0.3 Å outwards, and its nearest Zn (at first 2.01 Å away) moves about 0.25 Å outwards. At a charge of 0, with one unpaired electron and 46% of the atoms' spin on one Ti, its nearest Ti (at first 1.87 Å away) moves about 0.25 Å outwards, and its nearest Zn (at first 2.01 Å away) moves about 0.25 Å outwards. At a charge of −1, one Zn atom nearby moves 1.1 Å towards the site, and then has 4 F at 2.19 to 2.26 Å and 1 Ti at 2.66 Å.", "At a charge of 0 the defect can capture a hole from the valence-band top, which frees 5.48 eV. The atoms then move, by 1.5 amu^½ Å in mass-weighted distance, and give 0.66 eV to phonons, so the emission peaks at 4.82 eV. Of that relaxation, 0.45 eV is the correction for the cell's size, mostly for the ions' polarisation beyond it. The motion and its forces are only those within the cell. By the forces that set off that motion, the phonons' mean energy is 70 meV, and so the Huang–Rhys factor is 9.5. That makes the band 0.51 eV wide at half its height in the cold, and 0.54 eV at 300 K. The two states' parabolas cross 8.8 eV up, which is the classical barrier to capture without light. Any error in HSE06's gap passes into these energies. Stiff modes rule the phonons' mean energy, so the Huang–Rhys factor is a lower bound. The hole is taken from its band's edge, though by this method it first traps itself in this crystal, by 1.22 eV, which would lower the zero-phonon line by as much. In our tests in GaN, this method's emission peaks were 0.15 to 0.9 eV too low.", "F₂ is taken as no richer than at 1000 K and 1 bar, and all else is at 0 K. With the Fermi level less than 4.09 eV above the valence-band top its energy is below zero, so it would form until it had pushed the Fermi level back.", "The level (0/−1) lies inside r²SCAN's own conduction band, and would leave the gap if it moved with that edge to HSE06's. By this method, the last electron at a charge of −1 is bound hardly more deeply, if at all, than one that traps itself in the perfect crystal, which gains 1.21 eV with its self-interaction avoided. So it may belong or pass to the host, and that charge may not be stable. Only the nearest neighbours are listed, so longer bonds may be left out. HSE06 often makes so wide a gap too narrow, by a few tenths of an eV or, in the widest, by over 2 eV, so levels may lie further from one edge or both than is given, and one just inside the true gap may be missed. The edges' error also passes into the formation energies of charged states, and of those with a shallow or localised carrier.", "The remaining notes are on the crystal's structure and ground state.", "An estimate puts this formula's other structure higher. It rests on a stored DFT result in ABINIT's r²SCAN, shifted by a fit to the scale of our DFT code's r²SCAN. Only the shift depends on a structure that a learned potential relaxed."]}, "run_times": {"this_property": ["Our DFT code, r²SCAN single point (8 atoms, 98 k-points): 4 s on 4 vCPUs (AMD EPYC).", "Our DFT code, HSE06 single point (8 atoms, 4×4×4 k-mesh): 8 s on 16 vCPUs (AMD EPYC).", "Our DFT code, r²SCAN single point with band energies (8 atoms, 6×6×6 k-mesh, bands at 4 k-points): 6 s on 4 vCPUs (Intel Xeon).", "Our DFT code, r²SCAN DFPT Γ-point phonons, permittivity and Born charges with their ground state (8 atoms, 98 k-points, further k-points of its own for the field's response): 15 s on 16 vCPUs (AMD EPYC).", "pydefect, finite-size charge corrections, 9 runs: 2 to 3 s each on 4 vCPUs, summing to 19 s.", "Its runs, timed or not, include those on the perfect crystal, and any on an element, but not those behind its hull of competing phases."]}}